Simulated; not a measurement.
{"formula": "Ba2Pd6AlP", "space_group": "R-3m", "property": "optical response and colour of a metal", "method": {"name": "r²SCAN", "program": "dft", "known_error": "In our tests on 21 metals, its reflectance near 633 nm missed the measured one by 4 percentage points in the median, but by 19 to 28 in copper, TiN and AuAl₂, and in an earlier test by 38 in VN."}, "notes": ["The spectrum is that of independent particles, without local fields or spin–orbit coupling. The free electrons' damping isn't calculated, but taken as 0.1 eV. The transitions between bands are smeared by 0.1 eV, and their lifetimes, which would smooth peaks and dips, are left out.", "A reflectance is a flat surface's at normal incidence, and the colour is that of its mirror reflection in daylight. They and ε are means over polarisations. The film is free-standing and has that mean ε, and the sunlight is AM1.5G. The sphere is far smaller than the wavelength, and a value for a range is a mean over photon energy."], "caution": "Some of these results are doubtful; see the notes after them.", "structure": {"cell": {"a": 6.525, "c": 17.218}, "sites": [["Ba", "6c", 0, 0, 0.2841], ["Pd", "18h", 0.1398, 0.8602, 0.1138], ["Al", "3a", 0, 0, 0], ["P", "3b", 0, 0, 0.5]], "relaxed_in": "r²SCAN", "starting_structure": "a calculated one from the Alexandria database"}, "values": {"unscreened_plasma_energy_of_free_electrons_eV": null, "polarisation_of_plasmon_and_onset": "none, as they are those of the mean ε", "lowest_plasmon_eV": null, "interband_onset_eV": null, "reflectance_percent": {"450 nm": 51, "550 nm": 48, "633 nm": 48, "650 nm": 49}, "permittivity_at_633_nm": {"ε1": 2.9, "ε2": 16}, "interband_ε2": {"0.5 eV": 28, "0.75 eV": 35, "1 eV": 33, "1.25 eV": 28, "1.5 eV": 20, "2 eV": 16, "3 eV": 11, "5 eV": 4.9}, "colour_CIELAB": {"L*": 75, "a*": 1, "b*": -2, "C*": 2}, "sunlight_absorbed_by_an_opaque_piece_percent": 48, "daylight_through_a_10_nm_film_percent": 28, "width_of_hyperbolic_range_eV": 0.0, "absorption_of_a_small_sphere_in_water_um2_per_um3": {"400 to 700 nm": 18, "700 to 1350 nm": 5.0}, "mean_interband_ε2_from_800_to_2500_nm": 30}, "ground_state": {"method": "r²SCAN", "program": "dft", "energy_above_hull_meV_per_atom": 40, "magnetic_order": "none"}, "notes_on_the_results": {"notes": ["In this method it is a semimetal, whose few free carriers depend on how the Fermi level is smeared. Their plasma energy comes out about 0.7 eV (0.8 across c and 0.5 along c), which is too rough to count as a value, and the plasmon gets none either.", "Up to 8 eV, the mean ε₂ of the transitions between bands has a local peak of 36 at 0.8 eV. It is already over 1 at 0.3 eV, the lowest energy that is looked at, so no onset is given.", "At 633 nm, by axis, ε is −0.38 + 15i across c and 9.4 + 17i along c. Depending on the polarisation, it reflects 50% across c and 46% along c, a contrast of 4 points.", "The absorption of a small sphere of it in water has no strong, clear peak between 0.5 and 5 eV, but rises to 69 μm² per μm³ by 5 eV. The sphere's plasmon needs ε₁ near −3.5 and a small ε₂.", "From 4.82 eV to 5.23 eV, ε₁ is negative for one polarisation and positive for another, and that is the widest of several such stretches. But to count as hyperbolic it has to be larger in size than ε₂ in both, and no such range is 0.05 eV wide. Within that stretch it comes nearest at 4.92 eV, where ε is −0.22 + 5.2i across c and 0.56 + 4.7i along c.", "The remaining notes are on the crystal's structure and ground state.", "The ground state's bands, in r²SCAN, touch or overlap only slightly, and that functional can close a real gap."]}, "run_times": {"this_property": ["r²SCAN single point with independent-particle optics (10 atoms, 7×7×7 k-mesh, 171 bands, k·p interpolation between the k-points): 2.4 min on 4 vCPUs (AMD EPYC)."]}}